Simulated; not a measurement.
{"formula": "K3BiSe3", "space_group": "P2_13", "property": "lattice thermal conductivity", "of": {"temperature_K": 600}, "method": {"name": "the phonons' Boltzmann equation with three-phonon, four-phonon and isotope scattering, and wave-like tunnelling between branches, on forces from r²SCAN+rVV10", "program": "The DFT code, phono3py 4.13 and FourPhonon 1.3, with our own scripts for the force constants", "known_error": "In our tests near 300 K, some in PBEsol, crystals that were too anharmonic for this method or had imaginary modes came out at 0.3 to 4 times the measured value."}, "notes": ["Wavevectors q are in the reciprocal axes of the conventional cell.", "The vibrations are calculated without spin–orbit coupling, which can shift them with such heavy atoms.", "The remaining notes are on the crystal's structure and ground state.", "Without spin–orbit coupling, the gap in r²SCAN+rVV10 of a compound of Pb, Bi or Po can be far wider than the real one, as it is in PbTe and Bi₂Te₃.", "With spin–orbit coupling a gap in r²SCAN+rVV10 is usually too narrow, so it needn't be nearer the real one than the gap without."], "caution": "Some of these results are doubtful; see the notes after them.", "structure": {"cell": {"a": 9.685}, "sites": [["K", "4a", 0.0715, 0.0715, 0.0715], ["K", "4a", 0.3155, 0.3155, 0.3155], ["K", "4a", 0.8243, 0.8243, 0.8243], ["Bi", "4a", 0.538, 0.538, 0.538], ["Se", "12b", 0.0006, 0.2253, 0.3859]], "relaxed_in": "r²SCAN+rVV10", "starting_structure": "a measured one from the Crystallography Open Database"}, "values": {"conductivity_W_per_m_K": null}, "ground_state": {"method": "r²SCAN+rVV10", "program": "dft", "energy_above_hull_meV_per_atom": 0, "magnetic_order": "none"}, "notes_on_the_results": {"notes": ["The conductivity isn't settled, since in displacements as large as thermal motion's at 600 K the cubic forces are 38.8% of the harmonic ones, and we trust force constants of the lattice at rest only up to 30%. The fitted force constants give no imaginary phonon.", "Its phonons' widths are on average 10.2% of their frequencies, where we trust this perturbation theory only up to 8%. Without four-phonon scattering, whose calculated rates are unsure once they are so high, the mean width would be 6.1%. The solution itself came to 0.30 W/(m K), as a mean over directions. That and the figures below may be far off, and count as no values. In our tests, crystals that were too anharmonic mostly came out at 0.4 to 0.9 times their measured conductivities, but CuI at 4 times. The force constants were fitted to the forces in 50 randomly displaced supercells, with Born charges found by perturbation theory with r²SCAN.", "The heat capacity is 1.27 MJ/(m³ K). In displacements as large as classical thermal motion's, the cubic forces are 39% of the harmonic ones. The strongest bonds set that figure, which says little of a loosely held atom. Over all the modes, most of which carry little heat, the phonons' widths are on average 10.2% of their frequencies, and would be 6.1% without four-phonon scattering. Four-phonon collisions make 15% of the scattering of those that carry the heat.", "Half of the heat is carried by phonons below 20 cm⁻¹, and nine tenths below 46, in a spectrum that reaches 201 and whose widest gap runs from 160 to 170. Half is carried by free paths of over 7.8 nm, in modes that hold 0.59% of the heat capacity. Half is carried by phonons that are faster than 1.3 km/s, and half by those that live longer than 5.0 ps. These medians follow whichever modes still carry the heat, so more scattering can raise them.", "By frequency, in steps of 20 cm⁻¹ from zero, the shares of the heat are 48, 40, 3, 2, 1 and 1%, with 5% above 120. By branch, counted from the lowest at each wavevector, the first 6 carry 33, 24, 25, 3, 2 and 0%, and the other 78 together 12%.", "These are the 8 modes with the largest shares of the heat on this mesh of 125 wavevectors, each with its number of equivalent wavevectors, its frequency, speed and lifetime, and their joint share: branch 3 at q = (1/5, 1/5, 0), ×12, 24 cm⁻¹, 2.1 km/s, 5.1 ps, 9.7%; branch 3 at q = (1/5, 0, 0), ×6, 19 cm⁻¹, 2.5 km/s, 6.0 ps, 9.4%; branch 1 at q = (1/5, 0, 0), ×6, 10 cm⁻¹, 1.4 km/s, 18 ps, 9.1%; branch 1 at q = (1/5, 1/5, 0), ×12, 14 cm⁻¹, 1.3 km/s, 10 ps, 8.2%; branch 2 at q = (1/5, 0, 0), ×6, 10 cm⁻¹, 1.4 km/s, 13 ps, 6.6%; branch 2 at q = (1/5, 1/5, 0), ×12, 16 cm⁻¹, 1.6 km/s, 5.0 ps, 5.3%; branch 1 at q = (2/5, 1/5, 1/5), ×24, 24 cm⁻¹, 1.2 km/s, 3.7 ps, 3.5%; branch 1 at q = (1/5, 1/5, 1/5), ×8, 19 cm⁻¹, 1.4 km/s, 5.7 ps, 3.0%. The modes nearest Γ also stand for the longer waves that the mesh misses, so their shares, and those of the lowest frequencies, depend on the mesh.", "It would be 10% higher without four-phonon scattering, the same with one isotope of each element, and the same by relaxation times. Tunnelling between modes gives 48% of it, or 0.14 W/(m K), which is left out of the shares of the heat above. Our own correction for the longest sound waves, which phono3py's mesh samples poorly, gives 11% of the conductivity. In grains of 100 nm, whose walls scatter every phonon, it is 0.29 W/(m K), or 97% as much. That includes 0.14 W/(m K) of tunnelling, which was calculated again with the walls' scattering added to the modes' widths. Of the heat in those grains, tunnelling aside, half is carried below 21 cm⁻¹ and nine tenths below 58, and the lowest three branches carry 80%. Tunnelling isn't calculated again for the mean values without four-phonon scattering and with one isotope of each element, but is held at 0.14 W/(m K).", "By the fitted force constants, the lowest optical mode at Γ is 31 cm⁻¹, with 60% of its kinetic energy on Bi and 32% on Se; and the lowest mode of the waves that double the cell, at X, is 23 cm⁻¹, moving the atoms mostly across the wavevector, with 46% of its kinetic energy on Bi, 39% on Se and 16% on K. Under 40 cm⁻¹ the fit can be off by tens of cm⁻¹, and can hide a weak instability. A mode can be low because its atoms are heavy, so these shares needn't show which atom is held most loosely.", "At 600 K its phonons are strongly damped. Heat then also shifts their frequencies, which is left out, and can change the value by a third or more.", "A separate calculation of its harmonic spectrum, by frozen waves, found no imaginary mode at its own wavevectors.", "The remaining notes are on the crystal's structure and ground state.", "The ground state's band edges weren't searched for again with spin–orbit coupling, so its gap with that may be too wide."]}, "run_times": {"this_property": ["Drawing of randomly displaced supercells: 3 s on 4 vCPUs (AMD EPYC).", "r²SCAN+rVV10 single point, 54 runs: from 33 s (112 atoms, 2 k-points) to 3.1 min (140 atoms, 2×2×2 k-mesh) on 16 vCPUs (Intel Xeon), summing to 63 min.", "r²SCAN DFPT permittivity and Born charges with their ground state (28 atoms, 3×3×3 k-mesh, further k-points of its own for the field's response): 43 s on 16 vCPUs (Intel Xeon).", "phono3py and FourPhonon, phonon Boltzmann transport with three-phonon scattering and randomly sampled four-phonon processes, after a fit of force constants to given forces (28 atoms, 125 three-phonon q-points): 97 s on 16 vCPUs (AMD EPYC).", "Together these used 17 vCPU-hours."]}}